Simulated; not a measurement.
{"formula": "La2Rh4SnAs3", "space_group": "P-4m2", "property": "Bader charges", "method": {"name": "r²SCAN, with Bader's analysis of the density", "program": "our DFT code", "known_error": "In our tests on over 100 crystals, our DFT code's and VASP's mean charges of an element differed by 0.01 e in the median, and by about 0.3 e at most, in perchlorates, where our DFT code's match a calculation with all the electrons."}, "notes": ["Sites are numbered by element in the order of the structure's list, and are given only where an element's atoms differ by 0.05 e or more.", "A Bader charge is not an oxidation state: in a salt it's usually smaller, and in an alloy it also counts how the atoms share the space.", "Our own script averages the atoms' charges, and gives any maximum of the density on a bond between two like atoms of a non-metal or metalloid to those atoms.", "Electrons between the atoms, as in an electride, count as an atom's unless the density has a maximum there.", "The values leave out spin–orbit coupling."], "structure": {"cell": {"a": 4.273, "c": 10.553}, "sites": [["La", "2g", 0, 0.5, 0.2422], ["Rh", "1a", 0, 0, 0], ["Rh", "1b", 0.5, 0.5, 0], ["Rh", "2g", 0, 0.5, 0.6399], ["Sn", "1c", 0.5, 0.5, 0.5], ["As", "1d", 0, 0, 0.5], ["As", "2g", 0, 0.5, 0.8695]], "relaxed_in": "r²SCAN", "starting_structure": "a calculated one from the Alexandria database"}, "values": {"mean_charges_e": {"La": 1.59, "Rh": -0.61, "Sn": 0.45, "As": -0.39}, "charges_of_unlike_sites_e": {"Rh1": -0.39, "Rh2": -0.39, "Rh3": -0.84}, "mean_basin_volumes_Å3": {"La": 21.0, "Rh": 19.2, "Sn": 18.5, "As": 18.5}}, "ground_state": {"method": "r²SCAN", "program": "our DFT code", "energy_above_hull_meV_per_atom": 72, "magnetic_order": "none"}, "run_times": {"this_property": ["Our DFT code, r²SCAN single point with Bader charges (10 atoms, 432 k-points): 42 s on 4 vCPUs (AMD EPYC)."]}}